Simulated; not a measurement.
{"formula": "HfZrN2", "space_group": "P6_3/mmc", "property": "surface energy and work function", "of": {"face": "(1 0 -1 1)", "terminations": ["Zr, with N at 0.53 Å and Hf at 1.12 Å beneath it as cut", "N, with Hf at 1.20 Å beneath it as cut"]}, "method": {"name": "r²SCAN on a slab", "program": "dft", "known_error": "In our r²SCAN tests, work functions were 0.2 eV too low on average and up to 0.7 (37 faces of 16 crystals), and five elements' mean surface energies within 21% of measurement; compounds' are untested."}, "notes": ["The surface stress is rough: in our test on one face of a metal, it went from 0.8 to 1.9 N/m with the mesh and the thickness.", "The cut isn't flat, but goes round some atoms.", "The slab's two sides differ, so its energy and stress are their means, and any pair of numbers is in the order of the terminations.", "The slab is bare and stoichiometric. A learned potential (PET-OMat) chose its cut and starting positions, from which r²SCAN relaxed it, with its middle held. A reconstruction may have been missed, and no other thickness was tried.", "The values leave out spin–orbit coupling."], "caution": "The crystal's structure or ground state is in some doubt; see the notes after the results.", "structure": {"cell": {"a": 3.193, "c": 10.766}, "sites": [["Hf", "2a", 0, 0, 0], ["Zr", "2c", "1/3", "2/3", 0.25], ["N", "4f", "1/3", "2/3", 0.6151]], "relaxed_in": "r²SCAN", "starting_structure": "a calculated one from the Alexandria database", "slab": {"atoms": 32, "thickness_A": 10.7, "surface_cell": {"a": 3.19, "b": 11.23, "gamma": 81.8}}}, "values": {"mean_surface_energy_J_per_m2": 2.25, "work_function_eV": [3.16, 3.05], "mean_tensile_surface_stress_averaged_over_directions_N_per_m": 2.5, "outer_atoms_move_out_from_slab_middle_A": [{"Zr": -0.2}, {"N": -0.3}]}, "ground_state": {"method": "r²SCAN", "program": "dft", "energy_above_hull_meV_per_atom": 0, "magnetic_order": "none"}, "notes_on_the_results": {"notes": ["The cut breaks 19.7 Hf–Zr (3.26 Å), 14.1 Zr–N (2.35 Å), 11.3 Hf–Hf (3.19 Å), 11.3 Hf–N (2.22 Å) and 11.3 Zr–Zr (3.19 Å) bonds per nm², for the two new faces together.", "Another cut of this face gives 2.35 J/m².", "The remaining notes are on the crystal's structure and ground state.", "The ground state's bands, in r²SCAN, touch or overlap only slightly, and that functional can close a real gap."]}, "run_times": {"this_property": ["The learned potential PET-OMat, first guess at the structure, which DFT may not use (8 atoms): 11 s on 4 vCPUs (AMD EPYC).", "The learned potential PET-OMat, screening and relaxations of candidate slabs, 3 runs (at most 112 atoms): from 23 s (1 face) to 2.8 min (13 faces) on 16 vCPUs (AMD EPYC), summing to 4.1 min.", "r²SCAN relaxation in a fixed cell, 4 runs (cell with vacuum): from 20 s (16 atoms, 84 k-points, 6 steps) to 2.0 min (64 atoms, 24 k-points, 6 steps) on 16 vCPUs (AMD EPYC), summing to 4.3 min.", "r²SCAN single point, 6 runs: from 23 s (16 atoms, 170 k-points, cell with vacuum) to 2.0 min (64 atoms, 45 k-points, cell with vacuum) on 16 vCPUs (AMD EPYC), summing to 5.3 min.", "r²SCAN single point, 2 runs (8 atoms): 86 s (2,448 k-points) and 1.9 min (2,125 k-points) on 4 vCPUs (AMD EPYC).", "Together these used 3.9 vCPU-hours.", "These runs were for 4 cuts of its faces together."]}}